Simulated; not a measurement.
{"formula": "CeCdAsO", "space_group": "P4/nmm", "property": "a calculation that gave no result", "of": {"calculation": "harmonic phonons", "settings": {"functional": "r2SCAN", "listed": true}}, "method": {"name": "harmonic phonons, for the crystal as relaxed in r²SCAN", "program": "dft"}, "notes": ["The remaining notes are on the crystal's structure and ground state.", "r²SCAN leaves the 4f electron of trivalent Ce at the Fermi level, which can make an insulator a metal. A partly filled 4f shell has several states in r²SCAN, and a calculation can end in one that is up to 0.1 eV per atom above the lowest.", "Beside the open 4f shell of trivalent Ce, Eu or Yb, the gap in r²SCAN usually opens at the 4f levels, and was 4 to 8 times too narrow in our tests on five oxides.", "r²SCAN can choose the wrong magnetic order, or give one to a crystal that really has none."], "caution": "Some of these results are doubtful; see the notes after them.", "structure": {"origin_choice": 2, "cell": {"a": 4.194, "c": 9.238}, "sites": [["Ce", "2c", 0.25, 0.25, 0.3769], ["Cd", "2a", 0.75, 0.25, 0], ["As", "2c", 0.25, 0.25, 0.8061], ["O", "2b", 0.75, 0.25, 0.5]], "relaxed_in": "r²SCAN", "starting_structure": "a measured one from the Crystallography Open Database"}, "ground_state": {"method": "r²SCAN", "program": "dft", "energy_above_hull_meV_per_atom": 0, "magnetic_order": "antiferromagnetic", "kind_of_order_is_decided_in_this_method": false}, "notes_on_the_results": {"notes": ["The spectrum isn't settled, since shifts of the atoms by about 0.003 Å changed the energy or the moments by more than harmonic forces allow.", "The remaining notes are on the crystal's structure and ground state.", "The magnetic order is undecided, since the states that were compared may fill their orbitals differently.", "In its magnetic order, a distortion strains the crystal by up to 0.2% and shifts atoms by up to 0.03 Å, which is averaged out in the structure that is given."]}, "run_times": {"this_calculation": ["r²SCAN single point, 17 runs (16 atoms, 192 k-points, spin-polarised): 4.9 to 34 min each on 16 vCPUs (AMD EPYC), summing to 4.9 h.", "r²SCAN single point, 8 runs (16 atoms, 192 k-points, spin-polarised): 20 to 47 min each on 32 vCPUs, summing to 4.5 h.", "r²SCAN single point, with its SCF unconverged, 31 runs (spin-polarised): from 8.1 min (16 atoms, 192 k-points) to 61 min (32 atoms, 96 k-points) on 16 vCPUs, summing to 13 h.", "Together these used 434 vCPU-hours."]}}